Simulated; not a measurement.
{"formula": "PuPdPt2", "space_group": "P4/mmm", "property": "Bader charges", "method": {"name": "r²SCAN, with Bader's analysis of the density", "program": "our DFT code", "known_error": "In our tests on over 100 crystals, our DFT code's and VASP's mean charges of an element differed by 0.01 e in the median, and by about 0.3 e at most, in perchlorates, where our DFT code's match a calculation with all the electrons."}, "notes": ["A Bader charge is not an oxidation state: in a salt it's usually smaller, and in an alloy it also counts how the atoms share the space.", "Our own script averages the atoms' charges, and gives any maximum of the density on a bond between two like atoms of a non-metal or metalloid to those atoms.", "Electrons between the atoms, as in an electride, count as an atom's unless the density has a maximum there.", "The values leave out spin–orbit coupling.", "The remaining notes are on the crystal's structure and ground state.", "A partly filled 5f shell has several states in r²SCAN, and a calculation can end in one that is up to 0.1 eV per atom above the lowest, with another gap and another ranking of the magnetic orders. In our tests, r²SCAN's volumes for metals with moments on plutonium ran from 6% too small to 10% too large.", "The ground state's moments on plutonium are the spins alone, without the orbital moments that spin–orbit coupling brings. The real moments on plutonium, and their order, may be quite different, and in many such metals they vanish.", "DFT can miss strong correlation in the 5f bands of plutonium, so the real states at the Fermi level may be quite different.", "r²SCAN can give a metal moments that are too large, or that the real one lacks, and can choose the wrong order."], "caution": "The crystal's structure or ground state is in some doubt; see the notes after the results.", "structure": {"cell": {"a": 4.128, "c": 4.143}, "sites": [["Pu", "1a", 0, 0, 0], ["Pd", "1c", 0.5, 0.5, 0], ["Pt", "2e", 0, 0.5, 0.5]], "relaxed_in": "r²SCAN", "starting_structure": "a calculated one from the Alexandria database"}, "values": {"mean_charges_e": {"Pu": 1.56, "Pd": -0.26, "Pt": -0.65}, "mean_basin_volumes_Å3": {"Pu": 16.7, "Pd": 16.1, "Pt": 18.9}}, "ground_state": {"method": "r²SCAN", "program": "our DFT code", "energy_above_hull_meV_per_atom": 0, "magnetic_order": "antiferromagnetic"}, "notes_on_the_results": {"notes": ["The remaining notes are on the crystal's structure and ground state.", "In its magnetic order, a distortion strains the crystal by up to 0.2%, which is averaged out in the structure that is given."]}, "run_times": {"this_property": ["Our DFT code, r²SCAN single point with Bader charges (8 atoms, 600 k-points, spin-polarised): 54 s on 16 vCPUs (Intel Xeon)."]}}